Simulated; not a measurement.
{"formula": "YSc", "space_group": "Pmma", "property": "surface energy and work function", "of": {"face": "(0 0 1)", "termination": "Y, with Sc at 1.00 Å beneath it as cut"}, "method": {"name": "r²SCAN on a slab", "program": "dft", "known_error": "In our r²SCAN tests on four faces of Fe and Ni, work functions were 0.25 to 1.0 eV too low, and Fe's mean surface energy matched measurement; other magnets' are untested."}, "notes": ["The slab was started in the crystal's magnetic order, and no other was tried at the face.", "The surface stress is rough: in our test on one face of a metal, it went from 0.8 to 1.9 N/m with the mesh and the thickness.", "The moments are sizes, for each element's outermost atoms, however deep those lie. Each is within a sphere whose radius is about 0.4 of its atom's shortest bond, so a change in that bond at the face changes the value by that alone.", "The cut breaks 20.6 Y–Sc (3.55 Å) and 10.3 Y–Y (3.50 Å) bonds per nm², for the two new faces together.", "The slab is bare and stoichiometric. A learned potential (PET-OMat) chose its cut and starting positions, from which r²SCAN relaxed it. A reconstruction may have been missed, and no other thickness was tried.", "The remaining notes are on the crystal's structure and ground state.", "r²SCAN can give a metal moments that are too large, or that the real one lacks, and can choose the wrong order."], "caution": "Some of these results are doubtful; see the notes after them.", "structure": {"cell": {"a": 5.593, "b": 3.48, "c": 6.005}, "sites": [["Y", "2e", 0.25, 0, 0.1746], ["Sc", "2f", 0.25, 0.5, 0.6598]], "relaxed_in": "r²SCAN", "starting_structure": "a calculated one from the Alexandria database", "slab": {"atoms": 12, "thickness_A": 18.0, "surface_cell": {"a": 3.48, "b": 5.59, "gamma": 90.0}}}, "values": {"surface_energy_J_per_m2": 1.15, "work_function_eV": 3.23, "tensile_surface_stress_averaged_over_directions_N_per_m": 1.0, "outer_atoms_move_out_from_slab_middle_A": {"Y": -0.03}, "moment_within_spheres_of_topmost_atoms_μB": {"Y": 0.2, "Sc": 0.36}, "their_moment_within_spheres_in_the_crystal_μB": {"Y": 0.34, "Sc": 0.51}}, "ground_state": {"method": "r²SCAN", "program": "dft", "energy_above_hull_meV_per_atom": 30, "magnetic_order": "ferromagnetic"}, "notes_on_the_results": {"notes": ["Those differ slightly, which adds to the error of any difference between the runs, and can by itself fail a check.", "The remaining notes are on the crystal's structure and ground state.", "An estimate puts this formula's other structure higher. It rests on a stored DFT result in the DFT code's r²SCAN+rVV10, shifted by a fit to the scale of the DFT code's r²SCAN. Only the shift depends on a structure that a learned potential relaxed."]}, "run_times": {"this_property": ["The learned potential PET-OMat, first guess at the structure, which DFT may not use (4 atoms): 9 s on 4 vCPUs (AMD EPYC).", "The learned potential PET-OMat, screening and relaxations of candidate slabs, 3 runs (at most 96 atoms): from 20 s (1 face) to 47 s (12 faces) on 16 vCPUs, summing to 88 s.", "r²SCAN relaxation in a fixed cell, 6 runs (spin-polarised, cell with vacuum): from 35 s (12 atoms, 66 k-points, 4 steps) to 6.4 min (24 atoms, 33 k-points, 6 steps) on 16 vCPUs, summing to 14 min.", "r²SCAN single point, 8 runs (spin-polarised): from 15 s (4 atoms, 1,728 k-points) to 3.2 min (12 atoms, 112 k-points, cell with vacuum) on 16 vCPUs, summing to 10 min.", "r²SCAN single point (24 atoms, 64 k-points, spin-polarised, cell with vacuum): 10 min on 16 vCPUs (AMD EPYC).", "Together these used 9.5 vCPU-hours.", "These runs were for 5 cuts of its faces together."]}}